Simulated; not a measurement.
{"formula": "TaAs", "space_group": "I4_1md", "property": "core-level binding energy in X-ray photoemission", "of": {"line": "Ta 4f7/2"}, "method": {"name": "HSE06 without the valence electrons' spin–orbit coupling, with a core electron lifted to the Fermi level on one atom in a supercell of 36 atoms, and the valence electrons relaxed (ΔSCF)", "program": "our DFT code", "known_error": "In our tests without moments, this calculation in HSE06 put 15 measured lines of elements past Ti too low by 0.4 to 2.8 eV, so only differences between one element's crystals should be set against measurements."}, "notes": ["By our DFT code's own estimate, its PAW data for the atom with the hole could move these energies by up to 0.25 eV.", "The energies are the calculation's own, with no measured line to set their scale. In the supercell, our DFT code's search for a lower state of the electrons was off. Satellites, vibrations and surfaces are left out."], "caution": "Some of these results are doubtful; see the notes after them.", "values": {"binding_energy_from_the_fermi_level_eV": 23.02, "counted_from": "the Fermi level"}, "structure": {"cell": {"a": 3.442, "c": 11.713}, "sites": [["Ta", "4a", 0, 0, 0], ["As", "4a", 0, 0, 0.4174]], "relaxed_in": "r²SCAN", "starting_structure": "a calculated one from the Materials Project"}, "ground_state": {"method": "r²SCAN", "program": "our DFT code", "energy_above_hull_meV_per_atom": 0, "magnetic_order": "none"}, "notes_on_the_results": {"notes": ["The crystal has few states at the Fermi level, so the lifted electron may raise that level in the supercell, and the energy with it. In r²SCAN such crystals' lines lay up to 0.8 eV above those with the electron taken out.", "The same calculation in plain r²SCAN gives 23.56 eV. Part of that difference is the core's own, and alike in all of the element's crystals.", "The remaining notes are on the crystal's structure and ground state.", "Only estimates put some other structures of this formula higher, so one may still be lower. They rest partly on a stored DFT result in VASP's r²SCAN, shifted by a fit to the scale of our DFT code's r²SCAN, and partly on a structure that a learned potential relaxed, and DFT didn't.", "The ground state's bands, in r²SCAN, touch or overlap only slightly, and that functional can close a real gap."]}, "run_times": {"this_property": ["Our DFT code, HSE06 single point (4 atoms, 400 k-points): 17 s on 16 vCPUs (AMD EPYC).", "Our DFT code, HSE06 ΔSCF core-level binding energy from a ground state and a spin-polarised core-hole run (36 atoms, 45 k-points): 25 min on 32 vCPUs (AMD EPYC).", "Our DFT code, r²SCAN single point (4 atoms, 405 k-points): 15 s on 4 vCPUs (AMD EPYC).", "Our DFT code, r²SCAN ΔSCF core-level binding energy from a ground state and a spin-polarised core-hole run (36 atoms, 45 k-points): 1.7 min on 16 vCPUs (AMD EPYC).", "Together these used 14 vCPU-hours."]}}